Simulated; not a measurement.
{"formula": "CaCu2Si", "space_group": "R-3m", "property": "band gap", "method": {"name": "HSE06, without phonons or spin–orbit coupling", "program": "dft", "known_error": "In our tests HSE06 closed several narrow gaps, of up to 0.3 eV, and an optical one of 0.75 eV. A zero can also be false where the real crystal has a lower symmetry."}, "structure": {"cell": {"a": 4.083, "c": 14.841}, "sites": [["Ca", "3a", 0, 0, 0], ["Cu", "6c", 0, 0, 0.1931], ["Si", "3b", 0, 0, 0.5]], "relaxed_in": "r²SCAN", "starting_structure": "a calculated one from the Alexandria database"}, "values": {"band_gap_eV": 0.0}, "ground_state": {"method": "r²SCAN", "program": "dft", "energy_above_hull_meV_per_atom": 14, "band_gap_eV": 0.0, "magnetic_order": "none"}, "notes_on_the_results": {"notes": ["The remaining notes are on the crystal's structure and ground state.", "The crystal lies 14 meV per atom above another structure of this formula, one from Alexandria in space group P6_3/mmc."]}, "run_times": {"this_property": ["HSE06 single point with band energies (4 atoms, 245 k-points, bands at 6 k-points): 12 s on 16 vCPUs (AMD EPYC)."]}}